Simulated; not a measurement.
{"formula": "Pd2PtSb4", "space_group": "C2/m", "property": "orbital make-up of the electronic states", "method": {"name": "r²SCAN, with Löwdin's projections of the states", "program": "our DFT code", "known_error": "In our tests on 61 crystals, our DFT code and VASP agreed within 0.05 eV on a centre and 1 point on a share nine times in ten, but another choice of orbitals often changes a share by 10 to 60% of itself, and typically moves a centre by 0.1 eV, or by 0.3 for an early metal's d and 0.7 for a metal's p."}, "notes": ["Our DFT code projects the states on free atoms' orbitals, made orthogonal by Löwdin's method, and our own script averages over energy, so counts and shares are approximate.", "A shell's centre is the mean energy of the middle 80% of its filled states, over all its element's atoms, and its marks are the means around their 10% and 90% points. Its count includes its share of the bonds, so a formally empty shell has one too.", "Energies are from the Fermi level, and states are counted down to −12 eV, or −17 for Sb 5s and Sb 5p. A shell may have gaps between its marks, so its centre is a mean and needn't be a level. Weight in a distant band can pull a mark far out, and the centre too.", "Densities of states are of both spins, and are converged to about 5%, except beside narrow peaks and in dips. Those at the Fermi level are averaged over about 0.1 eV, so beside a steep edge they take in its tail.", "The rest of the states lies in shells that aren't named, such as most elements' outer s, or in no orbital, as between the atoms. Most metals' empty p shells aren't projected on, so their neighbours' counts and shares take in part of that weight.", "These states are calculated without spin–orbit coupling, which would split Pt 5d and Sb 5p."], "structure": {"cell": {"a": 12.599, "b": 4.12, "c": 6.881, "beta": 119.72}, "sites": [["Pd", "4i", 0.2686, 0, 0.2919], ["Pt", "2a", 0, 0, 0], ["Sb", "4i", 0.1084, 0, 0.4565], ["Sb", "4i", 0.3645, 0, 0.0168]], "relaxed_in": "r²SCAN", "starting_structure": "a calculated one from the Alexandria database"}, "values": {"filled_shells": {"Pd 4d": {"electrons_per_atom": 9.3, "centre_eV": -3.67, "lower_mark_eV": -5.3, "upper_mark_eV": -2.1}, "Pt 5d": {"electrons_per_atom": 9.0, "centre_eV": -4.13, "lower_mark_eV": -6.0, "upper_mark_eV": -2.2}, "Sb 5s": {"electrons_per_atom": 1.7, "centre_eV": -9.55, "lower_mark_eV": -11.4, "upper_mark_eV": -3.2}, "Sb 5p": {"electrons_per_atom": 3.2, "centre_eV": -3.55, "lower_mark_eV": -6.6, "upper_mark_eV": -0.8}}, "states_at_the_fermi_level_per_eV_per_atom": 0.35, "mean_states_per_eV_per_atom_in_ranges_from_the_fermi_level": {"−1.5 to 0 eV": 0.46, "−0.3 to 0 eV": 0.38, "0 to 0.3 eV": 0.38, "0 to 1.5 eV": 0.41}, "shares_at_the_fermi_level_percent": {"Sb 5p": 61, "Pd 4d": 14, "Pt 5d": 9, "Sb 5s": 9, "the rest": 6}, "states_at_the_fermi_level_per_eV_per_atom_of_its_element": {"Pd 4d": 0.18, "Pt 5d": 0.23, "Sb 5s": 0.055, "Sb 5p": 0.37}}, "ground_state": {"method": "r²SCAN", "program": "our DFT code", "energy_above_hull_meV_per_atom": 84, "magnetic_order": "none"}, "notes_on_the_results": {"notes": ["Within 1.5 eV of the Fermi level the density of states, per eV and atom and averaged over about 0.1 eV, is highest (0.62) at −1.35 eV. Within 1.5 eV of the Fermi level it is lowest (0.35) at the Fermi level."]}, "run_times": {"this_property": ["Our DFT code, r²SCAN single point with density of states (7 atoms, 486 k-points, 3,179-point k-mesh for the density of states): 52 s on 16 vCPUs (AMD EPYC)."]}}